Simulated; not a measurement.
{"formula": "TiVF6", "space_group": "Fm-3m", "property": "magnetic ordering temperature, exchange couplings and magnons", "method": {"name": "r²SCAN+U (U = 1.4 eV on Ti and 1 eV on V) fit to collinear orders' energies, with a classical Monte Carlo", "program": "The DFT code and UppASD 6.0.2", "known_error": "On oxides and fluorides with a U it was mostly too low, and came within a quarter of the measured ordering temperature for 7 of 9 in our first test but only 1 of 11 in a second, where it gave 0.1 to 2 times the measured one, and it was far too high for a ferromagnetic iodide."}, "notes": ["These values belong to the calculated collinear order, which may well not be the real one, and another order would have others.", "The couplings are from the energies of collinear orders, with the relaxed crystal held. 10 runs were made, in cells of up to 32 atoms. The k-meshes have 36 to 108 points.", "The magnons are from linear spin-wave theory without anisotropy.", "The Curie–Weiss temperature is much rougher than an ordering temperature, and can have the wrong sign where couplings compete.", "A coupling's neighbours are the number of such pairs that an atom of its first site has, on average.", "With the same couplings, quantum spins S would have mean-field and Curie–Weiss temperatures (S + 1)/S times as large as these classical ones.", "With a U the couplings and magnons may still be too strong. Classical spins order too low, which can hide that in the temperature.", "The remaining notes are on the crystal's structure and ground state.", "In our tests on five chlorides and bromides, the gap in r²SCAN with a U was up to 1.5 eV too narrow. We have tested no fluoride, whose gap may be several eV too narrow.", "r²SCAN+U can choose the wrong magnetic order, or give one to a crystal that really has none."], "caution": "Some of these results are doubtful; see the notes after them.", "values": {"curie_temperature_K": 35, "mean_field_temperature_K": 43, "curie_weiss_temperature_K": 43, "model_keeps_the_order": true, "magnon_bandwidth_meV": 14, "spin_wave_stiffness_meV_Å2": 72, "exchange_stiffness_pJ_per_m": 0.72, "mean_spins_with_what_they_induce_μB": {"V": 3.0}, "chief_couplings": [{"pair": "V–V", "distance_Å": 5.53, "neighbours": 12, "J_meV": 0.11}, {"pair": "V–V", "distance_Å": 7.83, "neighbours": 6, "J_meV": 1.64}]}, "structure": {"cell": {"a": 7.827}, "sites": [["Ti", "4a", 0, 0, 0], ["V", "4b", 0.5, 0.5, 0.5], ["F", "24e", 0.2411, 0, 0]], "relaxed_in": "r²SCAN+U (U = 1.4 eV on Ti and 1 eV on V)", "starting_structure": "a guess, made by putting other elements into another crystal's structure, and relaxing or resizing it with learned potentials"}, "ground_state": {"method": "r²SCAN+U", "program": "dft", "energy_above_hull_meV_per_atom": 0, "magnetic_order": "ferromagnetic", "kind_of_order_is_decided_in_this_method": false}, "notes_on_the_results": {"notes": ["They are fitted to E = −Σ J e·e over pairs of unit vectors, so a positive J favours parallel spins. There are 2 couplings, out to 7.8 Å, which take in those of longer bonds. The fit misses the energies by 0.18 meV per spin, where those energies span 11 meV per spin. So large a misfit could hide weak couplings that matter, so the results are rough.", "All of one atom's couplings add up to: V +11.2 meV.", "In the model this order is stable against every small turn, so no spiral, canting or other order lies lower.", "The remaining notes are on the crystal's structure and ground state.", "The magnetic order is undecided, since the lowest states are too close to rank with confidence."]}, "run_times": {"this_property": ["r²SCAN+U single point, 6 runs (spin-polarised): from 13 s (16 atoms, 108 k-points) to 28 s (32 atoms, 36 k-points) on 4 vCPUs (AMD EPYC), summing to 2.0 min.", "r²SCAN+U single point, 4 runs (32 atoms, spin-polarised): from 12 s (54 k-points) to 17 s (48 k-points) on 16 vCPUs (AMD EPYC), summing to 61 s.", "UppASD, classical Heisenberg Monte Carlo temperature scan with the model's ground state and spin waves (1 spin and 9 couplings per cell, supercells of some thousands of spins): 25 s on 16 vCPUs (AMD EPYC).", "Together these used 31 vCPU-minutes."]}}